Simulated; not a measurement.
{"formula": "RbK3Tl4Cl8", "space_group": "R-3m", "property": "Bader charges", "method": {"name": "r²SCAN+rVV10, with Bader's analysis of the density", "program": "our DFT code", "known_error": "In our tests on over 100 crystals, our DFT code's and VASP's mean charges of an element differed by 0.01 e in the median, and by about 0.3 e at most, in perchlorates, where our DFT code's match a calculation with all the electrons."}, "notes": ["A Bader charge is not an oxidation state: in a salt it's usually smaller, and in an alloy it also counts how the atoms share the space.", "Our own script averages the atoms' charges, and gives any maximum of the density on a bond between two like atoms of a non-metal or metalloid to those atoms.", "The values leave out spin–orbit coupling.", "The remaining notes are on the crystal's structure and ground state.", "Without spin–orbit coupling, the gap in r²SCAN+rVV10 of a halide of Tl or Pb is typically about 10% too narrow.", "With spin–orbit coupling a gap in r²SCAN+rVV10 is usually too narrow, so it needn't be nearer the real one than the gap without."], "structure": {"cell": {"a": 8.935, "c": 22.15}, "sites": [["Rb", "3a", 0, 0, 0], ["K", "9e", 0.5, 0, 0], ["Tl", "3b", 0, 0, 0.5], ["Tl", "9d", 0.5, 0, 0.5], ["Cl", "6c", 0, 0, 0.2534], ["Cl", "18h", 0.1636, 0.8364, 0.5853]], "relaxed_in": "r²SCAN+rVV10", "starting_structure": "a calculated one from the Alexandria database"}, "values": {"mean_charges_e": {"Rb": 0.84, "K": 0.85, "Tl": 0.73, "Cl": -0.79}, "mean_basin_volumes_Å3": {"Rb": 27.2, "K": 21.4, "Tl": 32.8, "Cl": 36.0}}, "ground_state": {"method": "r²SCAN+rVV10", "program": "our DFT code", "energy_above_hull_meV_per_atom": 24, "magnetic_order": "none"}, "run_times": {"this_property": ["Our DFT code, r²SCAN+rVV10 single point with Bader charges (16 atoms, 108 k-points): 15 s on 16 vCPUs (Intel Xeon)."]}}